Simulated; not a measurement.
{"series": "The ions of TiClₙ(NH3), in the gas", "what_changes": "the number of Cl ligands, n", "about": "These values are gathered from the members' own records, and the series may have further members that aren't given here. A pair of members is compared in the methods that have both. The methods disagree on it if two put it in opposite orders, each by more than any stated margin, and it's otherwise too close to tell if one is within that margin. Signs are counted likewise. A percentage is null where the mean size is within the margin. Agreement between methods doesn't show that they're right.", "quantities": [{"quantity": "the vertical ionisation energy, in eV", "methods_and_checks": ["Single points in PySCF, in a triple-zeta basis with diffuse functions (quadruple zeta for CCSD(T)), on ωB97X-D3(BJ) structures, with a shared spin–orbit shift and, unless the value is vertical, zero-point energy. A member may never have been made. The check that follows covers only the members that are marked as within it. On 24 measured vertical ionisation energies of transition metals' compounds (d⁰ and d¹⁰ halides and oxides, metallocenes and two carbonyls), ωB97M-V is off by a mean of 0.22 eV (2.3%), which passes the limit of 5% that was set beforehand, as do its trends."], "members": [{"member": "Ti(NH3)", "ωB97M-V": 5.27, "PBE0-D3(BJ)": 5.09, "r²SCAN-D4": 4.94, "B2GP-PLYP-D3(BJ)": 5.3, "CCSD(T)": 5.47}, {"member": "TiCl(NH3)", "note": "In r²SCAN-D4, TiCl(NH3)⁺ at the neutral's structure slid away from the electronic state that it started in. The doublet of TiCl(NH3) lies too close to its quartet to be sure of its spin.", "ωB97M-V": 5.95, "PBE0-D3(BJ)": 6.18, "r²SCAN-D4": 6.23, "B2GP-PLYP-D3(BJ)": 6.02, "CCSD(T)": 6.03}, {"member": "TiCl2(NH3)", "ωB97M-V": 7.19, "PBE0-D3(BJ)": 7.13, "r²SCAN-D4": 7.01, "B2GP-PLYP-D3(BJ)": 7.09, "CCSD(T)": 7.13}, {"member": "TiCl3(NH3)", "note": "ωB97M-V is 0.37 eV from CCSD(T) for this value, so the main value is unsure. CCSD(T) is unsure, since its triples move it by 0.81 eV for this value.", "ωB97M-V": 8.02, "PBE0-D3(BJ)": 7.77, "r²SCAN-D4": 7.3, "B2GP-PLYP-D3(BJ)": 7.52, "CCSD(T)": 7.64}, {"member": "TiCl4(NH3)", "ωB97M-V": 10.88, "PBE0-D3(BJ)": 10.54, "r²SCAN-D4": 10.29, "B2GP-PLYP-D3(BJ)": 10.8, "CCSD(T)": 10.89}], "agreement": {"margin": 0.05, "all methods": {"on_each_member's_sign": {"agree": 5, "disagree": 0}, "on_each_pair's_order": {"agree": 10, "disagree": 0}}, "PBE0-D3(BJ) against ωB97M-V": {"on_each_member's_sign": {"agree": 5, "disagree": 0}, "on_each_pair's_order": {"agree": 10, "disagree": 0}, "mean_difference": -0.12, "mean_absolute_difference_as_percent_of_the_mean_size": 2.8, "mean_absolute_difference_in_changes_between_members_as_percent_of_their_mean_size": 10.0}, "r²SCAN-D4 against ωB97M-V": {"on_each_member's_sign": {"agree": 5, "disagree": 0}, "on_each_pair's_order": {"agree": 10, "disagree": 0}, "mean_difference": -0.308, "mean_absolute_difference_as_percent_of_the_mean_size": 5.6, "mean_absolute_difference_in_changes_between_members_as_percent_of_their_mean_size": 18.1}, "B2GP-PLYP-D3(BJ) against ωB97M-V": {"on_each_member's_sign": {"agree": 5, "disagree": 0}, "on_each_pair's_order": {"agree": 10, "disagree": 0}, "mean_difference": -0.116, "mean_absolute_difference_as_percent_of_the_mean_size": 2.1, "mean_absolute_difference_in_changes_between_members_as_percent_of_their_mean_size": 9.6}, "CCSD(T) against ωB97M-V": {"on_each_member's_sign": {"agree": 5, "disagree": 0}, "on_each_pair's_order": {"agree": 10, "disagree": 0}, "mean_difference": -0.03, "mean_absolute_difference_as_percent_of_the_mean_size": 2.0, "mean_absolute_difference_in_changes_between_members_as_percent_of_their_mean_size": 9.8}}}, {"quantity": "the adiabatic ionisation energy, in eV", "methods_and_checks": ["Single points in PySCF, in a triple-zeta basis with diffuse functions (quadruple zeta for CCSD(T)), on ωB97X-D3(BJ) structures, with a shared spin–orbit shift and, unless the value is vertical, zero-point energy. A member may never have been made. Each ion has the lowest form that any start reached. Other isomers weren't searched for, and may lie lower. The check that follows covers only the members that are marked as within it. On 23 measured adiabatic ionisation energies of transition metals' compounds (small oxides, carbonyls, Cp compounds and three monofluorides), ωB97M-V is off by a mean of 0.22 eV (2.9%), which passes the limit of 5% that was set beforehand, as do its trends."], "members": [{"member": "Ti(NH3)", "ωB97M-V": 5.27, "PBE0-D3(BJ)": 5.09, "r²SCAN-D4": 4.93, "B2GP-PLYP-D3(BJ)": 5.3, "CCSD(T)": 5.46}, {"member": "TiCl(NH3)", "note": "The doublet of TiCl(NH3) lies too close to its quartet to be sure of its spin.", "ωB97M-V": 5.73, "PBE0-D3(BJ)": 5.88, "r²SCAN-D4": 5.94, "B2GP-PLYP-D3(BJ)": 5.79, "CCSD(T)": 5.74}, {"member": "TiCl2(NH3)", "ωB97M-V": 6.88, "PBE0-D3(BJ)": 6.79, "r²SCAN-D4": 6.65, "B2GP-PLYP-D3(BJ)": 6.77, "CCSD(T)": 6.76}, {"member": "TiCl3(NH3)", "note": "ωB97M-V is 0.36 eV from CCSD(T) for this value, so the main value is unsure. CCSD(T) is unsure, since its triples move it by 0.67 eV for this value.", "ωB97M-V": 7.61, "PBE0-D3(BJ)": 7.38, "r²SCAN-D4": 7.0, "B2GP-PLYP-D3(BJ)": 7.18, "CCSD(T)": 7.26}, {"member": "TiCl4(NH3)", "ωB97M-V": 9.86, "PBE0-D3(BJ)": 9.69, "r²SCAN-D4": 9.66, "B2GP-PLYP-D3(BJ)": 9.83, "CCSD(T)": 9.92}], "agreement": {"margin": 0.05, "all methods": {"on_each_member's_sign": {"agree": 5, "disagree": 0}, "on_each_pair's_order": {"agree": 10, "disagree": 0}}, "PBE0-D3(BJ) against ωB97M-V": {"on_each_member's_sign": {"agree": 5, "disagree": 0}, "on_each_pair's_order": {"agree": 10, "disagree": 0}, "mean_difference": -0.104, "mean_absolute_difference_as_percent_of_the_mean_size": 2.3, "mean_absolute_difference_in_changes_between_members_as_percent_of_their_mean_size": 7.7}, "r²SCAN-D4 against ωB97M-V": {"on_each_member's_sign": {"agree": 5, "disagree": 0}, "on_each_pair's_order": {"agree": 10, "disagree": 0}, "mean_difference": -0.234, "mean_absolute_difference_as_percent_of_the_mean_size": 4.5, "mean_absolute_difference_in_changes_between_members_as_percent_of_their_mean_size": 16.1}, "B2GP-PLYP-D3(BJ) against ωB97M-V": {"on_each_member's_sign": {"agree": 5, "disagree": 0}, "on_each_pair's_order": {"agree": 10, "disagree": 0}, "mean_difference": -0.096, "mean_absolute_difference_as_percent_of_the_mean_size": 1.9, "mean_absolute_difference_in_changes_between_members_as_percent_of_their_mean_size": 10.1}, "CCSD(T) against ωB97M-V": {"on_each_member's_sign": {"agree": 5, "disagree": 0}, "on_each_pair's_order": {"agree": 10, "disagree": 0}, "mean_difference": -0.042, "mean_absolute_difference_as_percent_of_the_mean_size": 2.1, "mean_absolute_difference_in_changes_between_members_as_percent_of_their_mean_size": 11.4}}}, {"quantity": "the adiabatic electron affinity, in eV"}, {"quantity": "the peak of the total cross section for ionisation by electrons, in Å²", "methods_and_checks": ["The binary-encounter-Bethe (BEB) model, on PySCF's Hartree–Fock orbitals with its threshold moved to DFT's ionisation energy, or on G₀W₀'s levels from ωB97X-D3(BJ). Both have core potentials beyond Ne. On 1 measured peak cross section of a transition metal's compound, BEB on Hartree–Fock's levels is off by 0.30 Å² (2.0%), but that is too few to judge."], "members": [{"member": "Ti(NH3)", "BEB on Hartree–Fock's levels": 9.79, "BEB on G₀W₀'s levels": 10.2}, {"member": "TiCl(NH3)", "note": "The doublet of TiCl(NH3) lies too close to its quartet to be sure of its spin.", "BEB on Hartree–Fock's levels": 11.0, "BEB on G₀W₀'s levels": 13.0}, {"member": "TiCl2(NH3)", "BEB on Hartree–Fock's levels": 13.1, "BEB on G₀W₀'s levels": 14.8}, {"member": "TiCl3(NH3)", "BEB on Hartree–Fock's levels": 15.4, "BEB on G₀W₀'s levels": 17.4}, {"member": "TiCl4(NH3)", "BEB on Hartree–Fock's levels": 18.0, "BEB on G₀W₀'s levels": 20.6}], "agreement": {"BEB on G₀W₀'s levels against BEB on Hartree–Fock's levels": {"on_each_member's_sign": {"agree": 5, "disagree": 0}, "on_each_pair's_order": {"agree": 10, "disagree": 0}, "mean_difference": 1.74, "mean_absolute_difference_as_percent_of_the_mean_size": 12.9, "mean_absolute_difference_in_changes_between_members_as_percent_of_their_mean_size": 22.5}}}, {"quantity": "the mean static electronic polarisability, in Å³", "methods_and_checks": ["ωB97M-V without its VV10 term, in PySCF, with all electrons in x2c-TZVPPall and diffuse functions. The polarisability is the electronic part alone, from the dipole in small static fields. The check that follows covers only the members that are marked as within it. On 16 measured polarisabilities (of hydrides, halides, three metallocenes and OsO4), ωB97M-V is off by a mean of 0.31 Å³ (3.6%), which passes the limit of 6% that was set beforehand, as do its trends."], "members": [{"member": "Ti(NH3)", "ωB97M-V": 22.1}, {"member": "TiCl(NH3)", "note": "The doublet of TiCl(NH3) lies too close to its quartet to be sure of its spin.", "ωB97M-V": 15.9}, {"member": "TiCl2(NH3)", "ωB97M-V": 11.4}, {"member": "TiCl3(NH3)", "ωB97M-V": 14.0}, {"member": "TiCl4(NH3)", "ωB97M-V": 16.2}]}]}